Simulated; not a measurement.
{"formula": "Ca2Ag3ZnSn4", "space_group": "P-4m2", "property": "electric field gradients and quadrupole couplings", "method": {"name": "r²SCAN", "program": "dft", "known_error": "In our tests on 74 crystals, 83 quadrupole couplings of various elements lay typically 10% from the measured ones, and within 25% four times in five, though small ones can be far off."}, "notes": ["The gradients are for atoms at rest. Vzz is the tensor's principal value of largest size. A coupling is the size of eQVzz/h, for the isotope's tabulated quadrupole moment Q (Stone, IAEA, INDC(NDS)-0833, 2021). A site's number counts its element's sites in the structure's order.", "Spin–orbit coupling is left out, which can move the gradients at and beside Sn. In our tests it moved some heavy elements' by next to nothing, and Bi's in Bi₂Se₃ by over half.", "The remaining notes are on the crystal's structure and ground state.", "r²SCAN puts grey tin, the reference for Sn, about 0.1 eV per atom too far below white tin, the metal (against the real difference in Mehl et al., arXiv:2010.07168). So a metal's formation energy can be about 0.1 eV too high for each Sn atom, as our fit to measured intermetallics also finds, with a wide scatter. That changes its energy above the hull only where elemental Sn is a competing phase."], "caution": "Some of these results are doubtful; see the notes after them.", "values": {"sites": {"Ca": {"Vzz_1e21_V_per_m2": 1.34, "asymmetry": 0.14, "isotope": "43Ca", "quadrupole_coupling_size_MHz": 1.32, "highest_NQR_line_MHz": 0.282}, "Ag1": {"Vzz_1e21_V_per_m2": -3.01, "asymmetry": 0.0}, "Ag2": {"Vzz_1e21_V_per_m2": -7.4, "asymmetry": 0.04}, "Zn": {"Vzz_1e21_V_per_m2": -1.84, "asymmetry": 0.0, "Vzz_axis": "along c", "isotope": "67Zn", "quadrupole_coupling_size_MHz": 5.43, "highest_NQR_line_MHz": 1.63}, "Sn1": {"Vzz_1e21_V_per_m2": -11.6, "asymmetry": 0.0}, "Sn2": {"Vzz_1e21_V_per_m2": -12.1, "asymmetry": 0.0}, "Sn3": {"Vzz_1e21_V_per_m2": -6.22, "asymmetry": 0.23}}}, "structure": {"cell": {"a": 4.402, "c": 12.343}, "sites": [["Ca", "2g", 0, 0.5, 0.2374], ["Ag", "1a", 0, 0, 0], ["Ag", "2g", 0, 0.5, 0.649], ["Zn", "1b", 0.5, 0.5, 0], ["Sn", "1c", 0.5, 0.5, 0.5], ["Sn", "1d", 0, 0, 0.5], ["Sn", "2g", 0, 0.5, 0.8652]], "relaxed_in": "r²SCAN", "starting_structure": "a calculated one from the Alexandria database"}, "ground_state": {"method": "r²SCAN", "program": "dft", "energy_above_hull_meV_per_atom": 43, "magnetic_order": "none"}, "notes_on_the_results": {"notes": ["At Ca, Ag1, Ag2, Sn1, Sn2 and Sn3, a coarser mesh of k-points may change the gradient by up to a quarter, or by 0.04 × 10²¹ V/m² where it is small."]}, "run_times": {"this_property": ["r²SCAN single point with electric field gradients (10 atoms, 1,690 k-points): 23 s on 16 vCPUs (AMD EPYC).", "r²SCAN single point with electric field gradients (10 atoms, 768 k-points): 64 s on 4 vCPUs (AMD EPYC).", "Together these used 10 vCPU-minutes."]}}